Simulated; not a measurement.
{"formula": "BaLa3Ti4O12", "space_group": "P1", "property": "lattice thermal conductivity", "of": {"temperature_K": 600}, "method": {"name": "the phonons' Boltzmann equation with three-phonon, four-phonon and isotope scattering but none by spins, and wave-like tunnelling between branches, on forces from r²SCAN+U", "program": "The DFT code, phono3py 4.13 and FourPhonon 1.3, with our own scripts for the force constants", "known_error": "Our test against measurement left out runs that failed such a check."}, "notes": ["The crystal is taken as perfectly ordered, and any mixing of its elements on one kind of site, as in a solid solution, would usually lower the conductivity, and greatly if their masses differ widely.", "The forces are those of the ferrimagnetic state that was calculated, at 0 K. Heat that the spins carry is left out, and so is their scattering of phonons. That scattering would lower the lattice's part, above all where the spins are disordered. In our test at 300 K, MnF₂, MnO and MnTe, and NiO and Fe₂O₃ with a U, came out at 0.7 to 1.4 times their measured conductivities, but Cr₂O₃ at 3.4 times.", "An element's sites are numbered in the order in which the structure lists them.", "Wavevectors q are in the reciprocal axes of the conventional cell.", "The remaining notes are on the crystal's structure and ground state.", "r²SCAN+U can choose the wrong magnetic order, or give one to a crystal that really has none.", "A U can give moments to a compound with one d electron that really has none, as it does the metal SrVO₃, and VO₂, whose ions really pair.", "With a U, an order of the d orbitals can distort a crystal far more than it really does."], "caution": "Some of these results are doubtful; see the notes after them.", "structure": {"cell": {"a": 5.631, "b": 5.663, "c": 7.947, "alpha": 90.21, "beta": 90.17, "gamma": 90.01}, "sites": [["Ba", "1a", 0, 0, 0], ["La", "1a", 0.0532, 0.9889, 0.5001], ["La", "1a", 0.4873, 0.4896, 0.9993], ["La", "1a", 0.5456, 0.4957, 0.4988], ["Ti", "1a", 0.0174, 0.4935, 0.748], ["Ti", "1a", 0.0175, 0.4938, 0.2512], ["Ti", "1a", 0.521, 0.997, 0.2508], ["Ti", "1a", 0.5215, 0.9967, 0.7476], ["O", "1a", 0.0415, 0.5382, 0.0091], ["O", "1a", 0.2394, 0.2303, 0.7644], ["O", "1a", 0.2461, 0.2374, 0.2331], ["O", "1a", 0.2882, 0.7162, 0.2982], ["O", "1a", 0.3056, 0.7227, 0.7077], ["O", "1a", 0.51, 0.9192, 0.0074], ["O", "1a", 0.5246, 0.065, 0.4943], ["O", "1a", 0.7186, 0.2856, 0.7826], ["O", "1a", 0.7327, 0.293, 0.2146], ["O", "1a", 0.8027, 0.7637, 0.2943], ["O", "1a", 0.8066, 0.7702, 0.7082], ["O", "1a", 0.9931, 0.4164, 0.4931]], "relaxed_in": "r²SCAN+U (U = 1.4 eV on Ti)", "starting_structure": "a guess, made by putting other elements into another crystal's structure, and relaxing or resizing it with learned potentials"}, "values": {"conductivity_W_per_m_K": null}, "ground_state": {"method": "r²SCAN+U", "program": "dft", "energy_above_hull_meV_per_atom": 7, "magnetic_order": "ferrimagnetic", "kind_of_order_is_decided_in_this_method": false}, "notes_on_the_results": {"notes": ["Those differ slightly, which adds to the error of any difference between the runs, and can by itself fail a check.", "The conductivity isn't settled, since the fitted force constants miss the cubic forces by 34.5%, where the limit is 25%. That is a failure of the fit, which in a magnet or a metal can come of the electrons changing their state as the atoms move.", "The solution itself came to 2.07 W/(m K), as a mean over directions. That and the figures below may be far off, and count as no values. The force constants were fitted to the forces in 288 randomly displaced supercells, with Born charges found by perturbation theory with PBEsol+U, on the crystal as relaxed in that, with a U of 4 eV on Ti.", "By direction, the solution came to 1.98 W/(m K) along a, 2.18 along b and 2.04 along c.", "The heat capacity is 3.09 MJ/(m³ K). In displacements as large as classical thermal motion's, the cubic forces are 21% of the harmonic ones. The strongest bonds set that figure, which says little of a loosely held atom. Over all the modes, most of which carry little heat, the phonons' widths are on average 6.0% of their frequencies. Four-phonon collisions make 11% of the scattering of those that carry the heat.", "Half of the heat is carried by phonons below 54 cm⁻¹, and nine tenths below 289, in a spectrum that reaches 669. Half is carried by free paths of over 17 nm, in modes that hold 0.29% of the heat capacity. Half is carried by phonons that are faster than 3.0 km/s, and half by those that live longer than 5.7 ps. These medians follow whichever modes still carry the heat, so more scattering can raise them.", "By frequency, in steps of 50 cm⁻¹ from zero, the shares of the heat are 45, 32, 3, 3, 4, 3, 3 and 3%, with 3% above 400. By branch, counted from the lowest at each wavevector, the first 6 carry 21, 30, 21, 3, 1 and 1%, and the other 54 together 23%.", "These are the 8 modes with the largest shares of the heat on this mesh of 405 wavevectors, each with its number of equivalent wavevectors, its frequency, speed and lifetime, and their joint share: branch 3 at q = (0, 1/9, 0), ×2, 43 cm⁻¹, 6.3 km/s, 14 ps, 5.8%; branch 2 at q = (0, 0, 1/5), ×2, 32 cm⁻¹, 3.6 km/s, 20 ps, 3.7%; branch 3 at q = (1/9, 0, 0), ×2, 39 cm⁻¹, 5.5 km/s, 11 ps, 3.6%; branch 3 at q = (0, 0, 1/5), ×2, 54 cm⁻¹, 5.8 km/s, 6.8 ps, 3.4%; branch 2 at q = (0, 1/9, 0), ×2, 24 cm⁻¹, 3.6 km/s, 24 ps, 3.3%; branch 3 at q = (0, 1/9, −1/5), ×2, 68 cm⁻¹, 5.6 km/s, 6.0 ps, 2.1%; branch 1 at q = (0, 0, 1/5), ×2, 28 cm⁻¹, 3.2 km/s, 14 ps, 2.0%; branch 3 at q = (1/9, −1/9, 0), ×2, 60 cm⁻¹, 5.9 km/s, 6.0 ps, 2.0%. The modes nearest Γ also stand for the longer waves that the mesh misses, so their shares, and those of the lowest frequencies, depend on the mesh.", "It would be 8% higher without four-phonon scattering, the same with one isotope of each element, and 1% lower by relaxation times, which treat every collision as resisting the flow. Tunnelling between modes gives 40% of it, or 0.83 W/(m K), which is left out of the shares of the heat above. Our own correction for the longest sound waves, which phono3py's mesh samples poorly, gives 11% of the conductivity. In grains of 100 nm, whose walls scatter every phonon, it is 1.80 W/(m K), or 87% as much. That includes 0.83 W/(m K) of tunnelling, which was calculated again with the walls' scattering added to the modes' widths. Of the heat in those grains, tunnelling aside, half is carried below 60 cm⁻¹ and nine tenths below 324, and the lowest three branches carry 65%. With tunnelling, the conductivity within such a grain is 1.76 W/(m K) along a, 1.85 along b and 1.78 along c. Tunnelling isn't calculated again for the mean values without four-phonon scattering and with one isotope of each element, but is held at 0.83 W/(m K).", "By the fitted force constants, the lowest optical mode at Γ is 72 cm⁻¹, moving the atoms mostly along a, with 74% of its kinetic energy on La (39% on La1 and 23% on La2), 14% on Ba and 12% on O; and the lowest mode of the waves that double the cell, at q = (0, 0, 1/2), is 55 cm⁻¹, moving the atoms mostly along a, with 70% of its kinetic energy on La (35% on La1 and 26% on La3) and 12% on O. A mode can be low because its atoms are heavy, so these shares needn't show which atom is held most loosely.", "At 600 K its phonons are strongly damped. Heat then also shifts their frequencies, which is left out, and can change the value by a third or more.", "A separate calculation of its harmonic spectrum, by frozen waves, found no imaginary mode at its own wavevectors.", "The remaining notes are on the crystal's structure and ground state.", "The crystal's relaxation began in space group Pm with 20 atoms in the primitive cell, and didn't keep that symmetry.", "Against the structure on which the magnetic orders were first compared, the lowest one's relaxation shifts atoms by up to 0.08 Å."]}, "run_times": {"this_property": ["Drawing of randomly displaced supercells: 10 s on 4 vCPUs (Intel Xeon).", "r²SCAN+U single point, 297 runs (spin-polarised): from 16 s (60 atoms, 6 k-points) to 12 min (100 atoms, 6 k-points) on 16 vCPUs, summing to 8.5 h.", "r²SCAN+U single point, 3 runs (spin-polarised): from 4.7 min (100 atoms, 4 k-points) to 22 min (60 atoms, 2×2×2 k-mesh) on 16 vCPUs (Intel Xeon), summing to 41 min.", "PBEsol+U single point, 4 runs (20 atoms, spin-polarised): from 27 s to 41 s (both of those: 36 k-points) on 4 vCPUs (Intel Xeon), summing to 2.4 min.", "PBEsol+U single point (20 atoms, 150 k-points, spin-polarised): 43 s on 16 vCPUs (Intel Xeon).", "PBEsol+U search for the lowest filling of the orbitals, 2 runs (20 atoms, 12 k-points, spin-polarised, light settings): 49 s to 1.9 min each on 4 vCPUs (Intel Xeon).", "PBEsol+U relaxation (20 atoms, 36 k-points, spin-polarised, 8 steps): 52 s on 16 vCPUs (Intel Xeon).", "PBEsol+U single point with band energies, 2 runs (20 atoms, 150 k-points, spin-polarised): 48 s (bands at 101 k-points) and 2.5 min (bands at 147 k-points) on 16 vCPUs.", "PBEsol+U DFPT permittivity and Born charges with their ground state (20 atoms, 64 k-points, further k-points of its own for the field's response, spin-polarised): 6.0 min on 16 vCPUs (Intel Xeon).", "phono3py and FourPhonon, phonon Boltzmann transport with three-phonon scattering and randomly sampled four-phonon processes, after a fit of force constants to given forces (20 atoms, 405 three-phonon q-points): 48 min on 16 vCPUs (Intel Xeon).", "Together these used 163 vCPU-hours."]}}